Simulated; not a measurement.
{"material": "amorphous Al₇₀Si₂₂Ti₈ oxide", "nominal_atomic_percent": {"Al": 26.42, "O": 62.26, "Si": 8.3, "Ti": 3.02}, "how_its_cells_were_made": "The learned potential PET-MAD-S 1.6 cooled 6 melts of about 98 atoms (starting temperature 3700 to 4200 K) at 82 to 92 K/ps, with its pressure corrected to DFT's, to 45% of their starting temperature, and then to 300 K in a few ps. VASP, in r²SCAN+rVV10 without spin, then relaxed each glass's atoms and volume at 0 K. Springs kept the hot anions from pairing. So fast a quench leaves more disorder than a real glass has, and the composition may really crystallise or unmix.", "cell": "Number 1 of 6. One cell's values scatter about the glass's.", "atoms_in_the_cell": {"Al": 26, "O": 61, "Si": 8, "Ti": 3}, "structure": {"method": "A learned potential's quench, last relaxed in r²SCAN+rVV10 by our DFT code.", "cubic_cell_side_angstrom": 10.407, "positions_angstrom": {"Al": [[2.79, 8.08, 1.19], [5.1, 9.37, 3.95], [9.47, 5.97, 1.87], [0.27, 4.34, 6.46], [0.26, 4.37, 9.7], [7.88, 7.94, 0.17], [6.4, 6.46, 2.6], [7.12, 1.07, 2.52], [5.64, 9.19, 1.33], [10.23, 1.05, 9.01], [5.88, 5.2, 7.58], [9.22, 10.15, 3.87], [5.57, 0.1, 6.56], [2.54, 7.56, 3.84], [0.81, 1.6, 5.53], [9.36, 0.14, 1.27], [4.95, 2.3, 8.87], [1.81, 0.28, 2.68], [3.55, 8.35, 6.43], [3.37, 5.09, 2.98], [0.55, 9.51, 6.59], [6.57, 8.23, 7.86], [2.19, 1.77, 10.34], [5.1, 6.84, 10.13], [3.51, 1.71, 4.85], [8.94, 6.69, 7.62]], "O": [[9.94, 3.9, 8.09], [8.05, 1.28, 4.14], [5.57, 0.14, 2.48], [4.34, 8.38, 0.32], [3.91, 8.21, 4.72], [7.06, 9.59, 0.11], [1.64, 7.96, 10.3], [6.53, 7.05, 0.79], [2.81, 5.73, 4.56], [2.21, 0.6, 9.06], [8.45, 1.69, 1.35], [7.63, 7.59, 6.58], [1.14, 7.93, 4.95], [9.06, 8.28, 4.58], [0.07, 0.08, 2.59], [1.96, 4.53, 6.77], [6.46, 2.81, 2.31], [2.92, 3.97, 1.74], [1.99, 1.27, 4.1], [0.14, 3.14, 5.26], [8.06, 7.76, 8.9], [0.38, 0.77, 7.37], [10.09, 6.19, 9.03], [8.14, 9.85, 2.43], [5.67, 6.76, 8.49], [2.44, 9.02, 2.66], [10.26, 8.32, 7.65], [2.38, 9.65, 6.83], [9.9, 6.05, 6.04], [7.09, 6.67, 4.19], [10.34, 0.02, 5.19], [4.63, 5.09, 6.39], [10.31, 6.25, 3.35], [5.97, 3.54, 8.18], [4.37, 0.98, 7.76], [4.3, 3.06, 4.06], [6.88, 10.03, 7.96], [2.54, 0.95, 1.33], [8.41, 2.7, 6.54], [4.44, 5.33, 0.04], [5.07, 8.84, 7.07], [0.57, 2.41, 9.95], [4.44, 0.24, 5.06], [2.86, 6.92, 6.99], [7.7, 5.25, 7.56], [5.52, 8.09, 2.71], [5.22, 5.11, 2.97], [6.88, 3.66, 4.65], [1.88, 4.9, 9.88], [6.27, 1.57, 6.08], [2.49, 1.83, 6.39], [7.82, 5.31, 2.13], [8.43, 1.41, 8.98], [9.39, 7.48, 0.89], [7.75, 3.84, 10.01], [9.94, 9.99, 10.11], [5.96, 1.34, 9.88], [9.88, 4.51, 0.95], [2.89, 6.67, 2.27], [3.55, 2.9, 9.83], [6.63, 9.31, 4.94]], "Si": [[5.71, 3.63, 3.52], [3.18, 4.37, 0.2], [7.15, 0.44, 9.33], [2.74, 0.7, 7.56], [7.48, 7.94, 5.01], [10.22, 7.03, 4.74], [7.45, 2.28, 5.33], [3.08, 5.52, 6.22]], "Ti": [[0.08, 7.93, 9.53], [8.07, 3.49, 8.12], [8.16, 3.6, 1.23]]}}, "density": {"method": "The volume that VASP's r²SCAN+rVV10 gave after the learned potential's quench.", "known_error": "It was 4% from the measured density (root mean square) in 45 oxide glasses and dense films.", "g_per_cm3": 3.01}, "thermal_conductivity": {"method": "Calculated by the harmonic theory of Allen and Feldman, in r²SCAN+rVV10 without spin, by our plane-wave PAW DFT code. That relaxed the cell's atoms again at its volume, to 0.003 eV/Å, and found its force constants by perturbation theory, at 500 eV and Γ. They were interpolated to 4×4×4 wavevectors, with the long-ranged forces of the Born charges. A mode's diffusivity sums its couplings to the others by the heat flux, and we gave that sum's delta function a Gaussian's standard deviation of 1.5 meV, which is four spacings of the lower half of the modes. The modes have Bose–Einstein statistics, and the structure is frozen at every temperature. Anharmonicity, the long free paths of sound waves, any electrons' heat and a film's interfaces are left out.", "known_error": "It usually reads low, and it failed its check on films. For about 55 bulk oxide glasses at room temperature, it gave a median 0.8 of the measured value, and 0.65 to 1.1 for eight in ten. About a quarter of those were measured as diffusivities, which we multiplied by our own heat capacities. For 19 oxide and nitride films the median was 0.8 too, but that range was 0.5 to 1.6, and it predicted the changes between one laboratory's films no better than assuming none. In–Zn and In–Ga–Zn oxides read 0.45 to 0.75, and no oxide of Hf or Zr could be checked. Other temperatures are nearly unchecked, and the cold values can be much lower still, as Si₃N₄'s was at 100 K.", "at_300_k_w_per_m_k": 1.22, "along_x_y_and_z_at_300_k_w_per_m_k": [1.23, 1.22, 1.23], "by_temperature_w_per_m_k": {"100 K": 0.499, "150 K": 0.763, "200 K": 0.964, "250 K": 1.11, "300 K": 1.22, "400 K": 1.37, "500 K": 1.45, "600 K": 1.5}}, "dielectric_response": {"method": "Perturbation theory in r²SCAN+rVV10 by our DFT code, on a shifted 2×2×2 mesh, with the ions' part from the harmonic modes at Γ. One soft mode can dominate that part in a cell.", "known_error": "These weren't themselves checked against measurements. In 356 oxide cells both constants were a median 2% above those of a method in VASP, whose static constant erred by about 25% against measured oxides. That one was 1.6 to 1.8 times too high for five of nine films with much La or Zr, and only 0.4 to 0.6 of the four highest measured constants, those of Nb₂O₅, SrTa₂O₆, LaLuO₃ and a bismuth borate.", "electronic_dielectric_constant": 2.86, "static_dielectric_constant": 9.02, "mean_born_charges_e": {"Al": 2.81, "O": -1.83, "Si": 3.25, "Ti": 4.18}}, "run_times": ["r²SCAN+rVV10 relaxation, perturbation theory with a field and Allen–Feldman sums in our DFT code (98 atoms): 331 s on 16 vCPUs (AMD EPYC)."]}